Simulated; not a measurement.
{"material": "amorphous Ti₀.₇Ta₀.₃O₂.₁₅ on 4H-SiC", "family": "amorphous insulators on GaN and silicon carbide", "design": {"channel": "4H-SiC", "host": "Ti", "guest": "Ta", "share": 0.3, "nitrogen": 0}, "what": "one periodic stack of amorphous Ti₀.₇Ta₀.₃O₂.₁₅ and 4H-SiC(0001), with two interfaces", "formula": "Ta10Ti23C120H24O83Si120", "method": "Quenched from the melt with the learned potential PET-MAD, and partly relaxed in r²SCAN with the channel's inner planes held. The barriers use this stack's line-up, HSE06 edges for the channel, and dielectric-dependent PBE0 edges for the vibrating glass. The channel is two mirrored halves, whose backs are capped with hydrogen and face each other across a gap.", "check_against_measurements": {"summary": "Barriers for holes were compared with 18 photoemission values from three groups, mostly of simple oxides on GaN. A change of insulator within one group's values was 0.63 eV off, against 1.03 eV for predicting no change, but among the metal oxides alone it was hardly better than predicting no change. Barriers for electrons failed the same check (1.6 eV off, no better than no change), and oxynitrides, the interface's own dipole and the other properties are unchecked.", "properties": {"barrier for holes": {"bar": "missed, with an error in a change of 0.63 eV, where 0.5 was allowed and predicting no change gives 1.03", "least_change_taken_as_resolved": "0.65 eV"}}, "failed": {"barrier for electrons": "an error in a change of 1.63 eV, against a bar of 0.50 and 1.60 for predicting no change"}}, "known_limit": "Against 12 measured cases on GaN and SiC, ten of this method's conduction edges were within about 0.8 eV, as often high as low. MgO's was about 3 eV too low, and that of an oxide of Al and Ti 1.5 eV too high. So a change in the barrier for electrons between insulators was no better than predicting none.", "caveats": ["By our own rule, a cell is partly crystallised if its cations' strongest Bragg peak is over half a perfect crystal's. Glassy ones have 0.15 to 0.4 of it, and some lie between.", "The hybrid's gaps of these glasses can miss those of real films by about 2 eV either way. Silica's is 9.9 eV against a measured 8.9 (Afanas'ev and Stesmans, 2000), and MgO's barriers on GaN are 2.3 eV for holes and 0.1 for electrons, against a measured 1.2 and 2.8 (Supardan and colleagues, 2019)."], "quench_ps": 13.8, "partly_crystallised": false, "strongest_bragg_peak_of_the_cations": 0.344, "barriers_ev": {"electrons": -0.144, "holes": 1.883}, "r2scan_gap_at_one_k_point_ev": 1.564, "largest_force_left_ev_angstrom": 0.1, "structure_from_learned_potential": {"lattice_angstrom": [[9.228, 5.328, 0.0], [-9.228, 5.328, 0.0], [0.0, 0.0, 47.292]], "sites_fractional": [["Si", 0.9957, 0.4997, 0.5797], ["Si", 0.1687, 0.8353, 0.5795], ["Si", 0.9999, 0.0043, 0.5792], ["Si", 0.1662, 0.3315, 0.5767], ["Si", 0.3301, 0.6634, 0.5813], ["Si", 0.3295, 0.1656, 0.5785], ["Si", 0.5012, 0.5053, 0.5794], ["Si", 0.6699, 0.8347, 0.5789], ["Si", 0.4983, 0.0017, 0.5799], ["Si", 0.6669, 0.3318, 0.5794], ["Si", 0.8305, 0.6642, 0.5792], ["Si", 0.8302, 0.1648, 0.5787], ["C", 0.1657, 0.6662, 0.567], ["C", 0.3336, 0.001, 0.5656], ["C", 0.1657, 0.1651, 0.5644], ["C", 0.3334, 0.5014, 0.5659], ["C", 0.4987, 0.8327, 0.5679], ["C", 0.4992, 0.3348, 0.5673], ["C", 0.6673, 0.6682, 0.5653], ["C", 0.8331, 0.0009, 0.5653], ["C", 0.6645, 0.1652, 0.5657], ["C", 0.831, 0.4993, 0.5655], ["C", 0.9994, 0.834, 0.5674], ["C", 0.9978, 0.3333, 0.5664], ["Si", 0.1666, 0.6665, 0.5267], ["Si", 0.3335, 0.0002, 0.5261], ["Si", 0.1664, 0.1659, 0.5255], ["Si", 0.3338, 0.5009, 0.5262], ["Si", 0.4995, 0.8331, 0.527], ["Si", 0.5, 0.3338, 0.5267], ["Si", 0.6669, 0.6669, 0.526], ["Si", 0.8333, 0.0001, 0.5259], ["Si", 0.6661, 0.1662, 0.5261], ["Si", 0.8329, 0.4999, 0.5261], ["Si", 0.9998, 0.8334, 0.5267], ["Si", 0.9991, 0.3334, 0.5262], ["C", 0.1667, 0.5, 0.513], ["C", 0.3333, 0.8333, 0.513], ["C", 0.1667, 1.0, 0.513], ["C", 0.3333, 0.3333, 0.513], ["C", 0.5, 0.6667, 0.513], ["C", 0.5, 0.1667, 0.513], ["C", 0.6667, 0.5, 0.513], ["C", 0.8333, 0.8333, 0.513], ["C", 0.6667, 1.0, 0.513], ["C", 0.8333, 0.3333, 0.513], ["C", 0.0, 0.6667, 0.513], ["C", 0.0, 0.1667, 0.513], ["Si", 0.1667, 0.5, 0.473], ["Si", 0.3333, 0.8333, 0.473], ["Si", 0.1667, 1.0, 0.473], ["Si", 0.3333, 0.3333, 0.473], ["Si", 0.5, 0.6667, 0.473], ["Si", 0.5, 0.1667, 0.473], ["Si", 0.6667, 0.5, 0.473], ["Si", 0.8333, 0.8333, 0.473], ["Si", 0.6667, 1.0, 0.473], ["Si", 0.8333, 0.3333, 0.473], ["Si", 0.0, 0.6667, 0.473], ["Si", 0.0, 0.1667, 0.473], ["C", 0.1667, 0.6667, 0.4596], ["C", 0.3333, 0.0, 0.4596], ["C", 0.1667, 0.1667, 0.4596], ["C", 0.3333, 0.5, 0.4596], ["C", 0.5, 0.8333, 0.4596], ["C", 0.5, 0.3333, 0.4596], ["C", 0.6667, 0.6667, 0.4596], ["C", 0.8333, 0.0, 0.4596], ["C", 0.6667, 0.1667, 0.4596], ["C", 0.8333, 0.5, 0.4596], ["C", 0.0, 0.8333, 0.4596], ["C", 0.0, 0.3333, 0.4596], ["Si", 0.1667, 0.6667, 0.4197], ["Si", 0.3333, 0.0, 0.4197], ["Si", 0.1667, 0.1667, 0.4197], ["Si", 0.3333, 0.5, 0.4197], ["Si", 0.5, 0.8333, 0.4197], ["Si", 0.5, 0.3333, 0.4197], ["Si", 0.6667, 0.6667, 0.4197], ["Si", 0.8333, 0.0, 0.4197], ["Si", 0.6667, 0.1667, 0.4197], ["Si", 0.8333, 0.5, 0.4197], ["Si", 0.0, 0.8333, 0.4197], ["Si", 0.0, 0.3333, 0.4197], ["C", 1.0, 0.5, 0.4065], ["C", 0.1667, 0.8333, 0.4065], ["C", 0.0, 0.0, 0.4065], ["C", 0.1667, 0.3333, 0.4065], ["C", 0.3333, 0.6667, 0.4065], ["C", 0.3333, 0.1667, 0.4065], ["C", 0.5, 0.5, 0.4065], ["C", 0.6667, 0.8333, 0.4065], ["C", 0.5, 1.0, 0.4065], ["C", 0.6667, 0.3333, 0.4065], ["C", 0.8333, 0.6667, 0.4065], ["C", 0.8333, 0.1667, 0.4065], ["Si", 1.0, 0.5, 0.3665], ["Si", 0.1667, 0.8333, 0.3665], ["Si", 0.0, 0.0, 0.3665], ["Si", 0.1667, 0.3333, 0.3665], ["Si", 0.3333, 0.6667, 0.3665], ["Si", 0.3333, 0.1667, 0.3665], ["Si", 0.5, 0.5, 0.3665], ["Si", 0.6667, 0.8333, 0.3665], ["Si", 0.5, 1.0, 0.3665], ["Si", 0.6667, 0.3333, 0.3665], ["Si", 0.8333, 0.6667, 0.3665], ["Si", 0.8333, 0.1667, 0.3665], ["C", 0.1667, 0.6667, 0.3532], ["C", 0.3333, 0.0, 0.3532], ["C", 0.1667, 0.1667, 0.3532], ["C", 0.3333, 0.5, 0.3532], ["C", 0.5, 0.8333, 0.3532], ["C", 0.5, 0.3333, 0.3532], ["C", 0.6667, 0.6667, 0.3532], ["C", 0.8333, 0.0, 0.3532], ["C", 0.6667, 0.1667, 0.3532], ["C", 0.8333, 0.5, 0.3532], ["C", 0.0, 0.8333, 0.3532], ["C", 0.0, 0.3333, 0.3532], ["H", 0.1667, 0.6667, 0.3305], ["H", 0.3333, 0.0, 0.3305], ["H", 0.1667, 0.1667, 0.3305], ["H", 0.3333, 0.5, 0.3305], ["H", 0.5, 0.8333, 0.3305], ["H", 0.5, 0.3333, 0.3305], ["H", 0.6667, 0.6667, 0.3305], ["H", 0.8333, 0.0, 0.3305], ["H", 0.6667, 0.1667, 0.3305], ["H", 0.8333, 0.5, 0.3305], ["H", 0.0, 0.8333, 0.3305], ["H", 0.0, 0.3333, 0.3305], ["Si", 0.999, 0.5079, 0.997], ["Si", 0.1653, 0.8373, 0.0005], ["Si", 0.9986, 0.0024, 0.0008], ["Si", 0.1685, 0.3363, 0.9982], ["Si", 0.3355, 0.6706, 0.999], ["Si", 0.3315, 0.1721, 0.9984], ["Si", 0.4973, 0.5036, 0.9993], ["Si", 0.6633, 0.8346, 0.0014], ["Si", 0.4978, 0.0061, 0.0002], ["Si", 0.6638, 0.3359, 0.0001], ["Si", 0.8319, 0.671, 0.0011], ["Si", 0.8307, 0.1698, 0.0006], ["C", 0.167, 0.6696, 0.0122], ["C", 0.3307, 0.0049, 0.0131], ["C", 0.1653, 0.1693, 0.0127], ["C", 0.3314, 0.5024, 0.0131], ["C", 0.4989, 0.8381, 0.0132], ["C", 0.4975, 0.3369, 0.013], ["C", 0.6642, 0.6686, 0.0135], ["C", 0.8312, 0.002, 0.0138], ["C", 0.666, 0.1704, 0.0138], ["C", 0.8324, 0.5028, 0.0127], ["C", 0.9989, 0.8368, 0.0141], ["C", 0.0006, 0.3391, 0.0109], ["Si", 0.1666, 0.6666, 0.0525], ["Si", 0.3328, 0.0012, 0.053], ["Si", 0.167, 0.1673, 0.0529], ["Si", 0.3327, 0.5001, 0.0528], ["Si", 0.4996, 0.8341, 0.0532], ["Si", 0.4992, 0.3339, 0.0529], ["Si", 0.6659, 0.6665, 0.0534], ["Si", 0.8329, 0.0002, 0.0535], ["Si", 0.6665, 0.1673, 0.0533], ["Si", 0.8335, 0.5003, 0.0528], ["Si", 0.0, 0.8341, 0.0536], ["Si", 0.0006, 0.3352, 0.0522], ["C", 0.1667, 0.5, 0.0664], ["C", 0.3333, 0.8333, 0.0664], ["C", 0.1667, 1.0, 0.0664], ["C", 0.3333, 0.3333, 0.0664], ["C", 0.5, 0.6667, 0.0664], ["C", 0.5, 0.1667, 0.0664], ["C", 0.6667, 0.5, 0.0664], ["C", 0.8333, 0.8333, 0.0664], ["C", 0.6667, 1.0, 0.0664], ["C", 0.8333, 0.3333, 0.0664], ["C", 0.0, 0.6667, 0.0664], ["C", 0.0, 0.1667, 0.0664], ["Si", 0.1667, 0.5, 0.1065], ["Si", 0.3333, 0.8333, 0.1065], ["Si", 0.1667, 1.0, 0.1065], ["Si", 0.3333, 0.3333, 0.1065], ["Si", 0.5, 0.6667, 0.1065], ["Si", 0.5, 0.1667, 0.1065], ["Si", 0.6667, 0.5, 0.1065], ["Si", 0.8333, 0.8333, 0.1065], ["Si", 0.6667, 1.0, 0.1065], ["Si", 0.8333, 0.3333, 0.1065], ["Si", 0.0, 0.6667, 0.1065], ["Si", 0.0, 0.1667, 0.1065], ["C", 0.1667, 0.6667, 0.1198], ["C", 0.3333, 0.0, 0.1198], ["C", 0.1667, 0.1667, 0.1198], ["C", 0.3333, 0.5, 0.1198], ["C", 0.5, 0.8333, 0.1198], ["C", 0.5, 0.3333, 0.1198], ["C", 0.6667, 0.6667, 0.1198], ["C", 0.8333, 0.0, 0.1198], ["C", 0.6667, 0.1667, 0.1198], ["C", 0.8333, 0.5, 0.1198], ["C", 0.0, 0.8333, 0.1198], ["C", 0.0, 0.3333, 0.1198], ["Si", 0.1667, 0.6667, 0.1597], ["Si", 0.3333, 0.0, 0.1597], ["Si", 0.1667, 0.1667, 0.1597], ["Si", 0.3333, 0.5, 0.1597], ["Si", 0.5, 0.8333, 0.1597], ["Si", 0.5, 0.3333, 0.1597], ["Si", 0.6667, 0.6667, 0.1597], ["Si", 0.8333, 0.0, 0.1597], ["Si", 0.6667, 0.1667, 0.1597], ["Si", 0.8333, 0.5, 0.1597], ["Si", 0.0, 0.8333, 0.1597], ["Si", 0.0, 0.3333, 0.1597], ["C", 1.0, 0.5, 0.1729], ["C", 0.1667, 0.8333, 0.1729], ["C", 0.0, 0.0, 0.1729], ["C", 0.1667, 0.3333, 0.1729], ["C", 0.3333, 0.6667, 0.1729], ["C", 0.3333, 0.1667, 0.1729], ["C", 0.5, 0.5, 0.1729], ["C", 0.6667, 0.8333, 0.1729], ["C", 0.5, 1.0, 0.1729], ["C", 0.6667, 0.3333, 0.1729], ["C", 0.8333, 0.6667, 0.1729], ["C", 0.8333, 0.1667, 0.1729], ["Si", 1.0, 0.5, 0.213], ["Si", 0.1667, 0.8333, 0.213], ["Si", 0.0, 0.0, 0.213], ["Si", 0.1667, 0.3333, 0.213], ["Si", 0.3333, 0.6667, 0.213], ["Si", 0.3333, 0.1667, 0.213], ["Si", 0.5, 0.5, 0.213], ["Si", 0.6667, 0.8333, 0.213], ["Si", 0.5, 1.0, 0.213], ["Si", 0.6667, 0.3333, 0.213], ["Si", 0.8333, 0.6667, 0.213], ["Si", 0.8333, 0.1667, 0.213], ["C", 0.1667, 0.6667, 0.2263], ["C", 0.3333, 0.0, 0.2263], ["C", 0.1667, 0.1667, 0.2263], ["C", 0.3333, 0.5, 0.2263], ["C", 0.5, 0.8333, 0.2263], ["C", 0.5, 0.3333, 0.2263], ["C", 0.6667, 0.6667, 0.2263], ["C", 0.8333, 0.0, 0.2263], ["C", 0.6667, 0.1667, 0.2263], ["C", 0.8333, 0.5, 0.2263], ["C", 0.0, 0.8333, 0.2263], ["C", 0.0, 0.3333, 0.2263], ["H", 0.1667, 0.6667, 0.2489], ["H", 0.3333, 0.0, 0.2489], ["H", 0.1667, 0.1667, 0.2489], ["H", 0.3333, 0.5, 0.2489], ["H", 0.5, 0.8333, 0.2489], ["H", 0.5, 0.3333, 0.2489], ["H", 0.6667, 0.6667, 0.2489], ["H", 0.8333, 0.0, 0.2489], ["H", 0.6667, 0.1667, 0.2489], ["H", 0.8333, 0.5, 0.2489], ["H", 0.0, 0.8333, 0.2489], ["H", 0.0, 0.3333, 0.2489], ["Ti", 0.5629, 0.3318, 0.6733], ["O", 0.508, 0.4978, 0.8695], ["O", 0.5167, 0.8288, 0.915], ["O", 0.5149, 0.5343, 0.6136], ["Ta", 0.0453, 0.0169, 0.6936], ["Ti", 0.3007, 0.7208, 0.8065], ["O", 0.3513, 0.4873, 0.7269], ["O", 0.3378, 0.1862, 0.9634], ["O", 0.4491, 0.9004, 0.8123], ["O", 0.1738, 0.3203, 0.6105], ["O", 0.8309, 0.5283, 0.9181], ["O", 0.0165, 0.1312, 0.6622], ["O", 0.9778, 0.6403, 0.6621], ["O", 0.8632, 0.9626, 0.7089], ["Ta", 0.9804, 0.1678, 0.8888], ["O", 0.6356, 0.6512, 0.8157], ["O", 0.3617, 0.2669, 0.7649], ["O", 0.5437, 0.7991, 0.7201], ["O", 0.5153, 0.3364, 0.71], ["Ti", 0.509, 0.1765, 0.9437], ["O", 0.3467, 0.5027, 0.9189], ["O", 0.1452, 0.8296, 0.9661], ["O", 0.9505, 0.8114, 0.7538], ["O", 0.7097, 0.6675, 0.7125], ["O", 0.4874, 0.3387, 0.9194], ["O", 0.353, 0.9994, 0.917], ["O", 0.6801, 0.5226, 0.6583], ["Ta", 0.2081, 0.2291, 0.6415], ["O", 0.9733, 0.3165, 0.9123], ["Ta", 0.4584, 0.5217, 0.8338], ["Ti", 0.8277, 0.0016, 0.9503], ["O", 0.813, 0.4642, 0.8262], ["O", 0.9406, 0.5827, 0.7178], ["O", 0.3622, 0.6794, 0.965], ["O", 0.9677, 0.0052, 0.867], ["O", 0.9829, 0.0017, 0.9658], ["Ti", 0.6762, 0.1673, 0.6411], ["O", 0.6282, 0.1577, 0.9192], ["O", 0.0799, 0.8176, 0.864], ["O", 0.6243, 0.0784, 0.8677], ["O", 0.8128, 0.1468, 0.6134], ["O", 0.8431, 0.6832, 0.9665], ["O", 0.3695, 0.6323, 0.8319], ["Ti", 0.8392, 0.9996, 0.6391], ["Ta", 0.6456, 0.4883, 0.8976], ["O", 0.1859, 0.0427, 0.6594], ["O", 0.1924, 0.5985, 0.6737], ["Ta", 0.0572, 0.8584, 0.787], ["O", 0.4037, 0.3045, 0.6573], ["O", 0.4929, 0.0154, 0.6148], ["O", 0.1913, 0.8537, 0.6137], ["O", 0.7142, 0.0372, 0.6595], ["O", 0.8145, 0.6476, 0.6139], ["O", 0.5274, 0.6822, 0.6647], ["Ti", 0.3244, 0.5909, 0.6529], ["O", 0.2787, 0.8606, 0.6703], ["Ti", 0.6548, 0.6597, 0.6393], ["Ti", 0.3593, 0.3229, 0.7292], ["Ti", 0.3707, 0.6641, 0.737], ["O", 0.2373, 0.707, 0.724], ["Ti", 0.2091, 0.8522, 0.8963], ["O", 0.4936, 0.5167, 0.965], ["O", 0.6463, 0.1927, 0.8227], ["O", 0.8243, 0.1529, 0.9658], ["O", 0.6665, 0.835, 0.9656], ["O", 0.132, 0.0572, 0.7939], ["O", 0.2715, 0.3408, 0.8234], ["O", 0.6476, 0.6531, 0.9173], ["O", 0.6791, 0.3241, 0.6136], ["Ti", 0.9909, 0.6999, 0.9455], ["Ti", 0.4844, 0.0356, 0.8379], ["O", 0.839, 0.0171, 0.9123], ["Ti", 0.2985, 0.3243, 0.9347], ["Ta", 0.3215, 0.2199, 0.8046], ["Ti", 0.7634, 0.2844, 0.8524], ["O", 0.3561, 0.1023, 0.8285], ["O", 0.4919, 0.0245, 0.9664], ["Ti", 0.8285, 0.6375, 0.7362], ["O", 0.9775, 0.4997, 0.6138], ["O", 0.0268, 0.8443, 0.9152], ["Ta", 0.3172, 0.9874, 0.642], ["O", 0.2007, 0.8184, 0.7827], ["O", 0.9113, 0.2313, 0.8587], ["O", 0.7338, 0.5307, 0.767], ["O", 0.5225, 0.3878, 0.8116], ["O", 0.1348, 0.6732, 0.9136], ["O", 0.8015, 0.6551, 0.8694], ["O", 0.6655, 0.351, 0.8746], ["Ti", 0.9731, 0.625, 0.8442], ["O", 0.0724, 0.8613, 0.7017], ["O", 0.2474, 0.4025, 0.6598], ["Ti", 0.8497, 0.5123, 0.6393], ["Ti", 0.9755, 0.4839, 0.9092], ["O", 0.1682, 0.2253, 0.9056], ["Ti", 0.9314, 0.8333, 0.8818], ["Ti", 0.6823, 0.8049, 0.6974], ["O", 0.9962, 0.5327, 0.9625], ["Ti", 0.7167, 0.5389, 0.805], ["O", 0.1835, 0.3305, 0.9637], ["O", 0.7602, 0.3352, 0.6627], ["O", 0.9999, 0.0278, 0.6134], ["O", 0.3457, 0.6551, 0.7743], ["O", 0.6482, 0.3214, 0.9659], ["O", 0.3101, 0.1535, 0.6131], ["Ta", 0.4925, 0.6664, 0.9369], ["O", 0.3235, 0.651, 0.6158], ["O", 0.1871, 0.1712, 0.7137], ["O", 0.9193, 0.7258, 0.8123], ["O", 0.6935, 0.8376, 0.6135], ["Ta", 0.1126, 0.7011, 0.6943], ["O", 0.5038, 0.1331, 0.6603], ["O", 0.1228, 0.6431, 0.8255], ["Ti", 0.5176, 0.989, 0.9003], ["O", 0.9554, 0.4875, 0.8714], ["O", 0.8065, 0.8372, 0.6601], ["O", 0.3588, 0.896, 0.8706]]}, "structure_after_r2scan": {"lattice_angstrom": [[9.228, 5.328, 0.0], [-9.228, 5.328, 0.0], [0.0, 0.0, 47.292]], "sites_fractional": [["Si", 0.9963, 0.4968, 0.5793], ["Si", 0.168, 0.8326, 0.5795], ["Si", 0.0007, 0.0044, 0.5795], ["Si", 0.1675, 0.3311, 0.5768], ["Si", 0.3309, 0.6618, 0.5816], ["Si", 0.3289, 0.1632, 0.5786], ["Si", 0.5009, 0.503, 0.5794], ["Si", 0.6705, 0.8323, 0.579], ["Si", 0.4977, 0.9997, 0.5797], ["Si", 0.667, 0.3301, 0.5793], ["Si", 0.8319, 0.6623, 0.5793], ["Si", 0.8299, 0.1626, 0.5788], ["C", 0.166, 0.6644, 0.5672], ["C", 0.3328, 0.9989, 0.5657], ["C", 0.1661, 0.1648, 0.5646], ["C", 0.3339, 0.5004, 0.5659], ["C", 0.4995, 0.8313, 0.5682], ["C", 0.499, 0.3326, 0.5675], ["C", 0.6679, 0.666, 0.5656], ["C", 0.8332, 0.9991, 0.5655], ["C", 0.6646, 0.1637, 0.5658], ["C", 0.8316, 0.4978, 0.5655], ["C", 0.9996, 0.8333, 0.5678], ["C", 0.9982, 0.3308, 0.5664], ["Si", 0.1667, 0.6661, 0.5268], ["Si", 0.3334, 0.9998, 0.5261], ["Si", 0.1664, 0.1658, 0.5255], ["Si", 0.3339, 0.5008, 0.5262], ["Si", 0.4996, 0.8328, 0.527], ["Si", 0.4998, 0.3334, 0.5267], ["Si", 0.6669, 0.6665, 0.526], ["Si", 0.8333, 0.9998, 0.526], ["Si", 0.6661, 0.1659, 0.5261], ["Si", 0.8328, 0.4996, 0.526], ["Si", 0.9998, 0.8334, 0.5268], ["Si", 0.9992, 0.3327, 0.5262], ["C", 0.1667, 0.5, 0.513], ["C", 0.3333, 0.8333, 0.513], ["C", 0.1667, 1.0, 0.513], ["C", 0.3333, 0.3333, 0.513], ["C", 0.5, 0.6667, 0.513], ["C", 0.5, 0.1667, 0.513], ["C", 0.6667, 0.5, 0.513], ["C", 0.8333, 0.8333, 0.513], ["C", 0.6667, 1.0, 0.513], ["C", 0.8333, 0.3333, 0.513], ["C", 0.0, 0.6667, 0.513], ["C", 0.0, 0.1667, 0.513], ["Si", 0.1667, 0.5, 0.473], ["Si", 0.3333, 0.8333, 0.473], ["Si", 0.1667, 1.0, 0.473], ["Si", 0.3333, 0.3333, 0.473], ["Si", 0.5, 0.6667, 0.473], ["Si", 0.5, 0.1667, 0.473], ["Si", 0.6667, 0.5, 0.473], ["Si", 0.8333, 0.8333, 0.473], ["Si", 0.6667, 1.0, 0.473], ["Si", 0.8333, 0.3333, 0.473], ["Si", 0.0, 0.6667, 0.473], ["Si", 0.0, 0.1667, 0.473], ["C", 0.1667, 0.6667, 0.4596], ["C", 0.3333, 0.0, 0.4596], ["C", 0.1667, 0.1667, 0.4596], ["C", 0.3333, 0.5, 0.4596], ["C", 0.5, 0.8333, 0.4596], ["C", 0.5, 0.3333, 0.4596], ["C", 0.6667, 0.6667, 0.4596], ["C", 0.8333, 0.0, 0.4596], ["C", 0.6667, 0.1667, 0.4596], ["C", 0.8333, 0.5, 0.4596], ["C", 0.0, 0.8333, 0.4596], ["C", 0.0, 0.3333, 0.4596], ["Si", 0.1667, 0.6667, 0.4197], ["Si", 0.3333, 0.0, 0.4197], ["Si", 0.1667, 0.1667, 0.4197], ["Si", 0.3333, 0.5, 0.4197], ["Si", 0.5, 0.8333, 0.4197], ["Si", 0.5, 0.3333, 0.4197], ["Si", 0.6667, 0.6667, 0.4197], ["Si", 0.8333, 0.0, 0.4197], ["Si", 0.6667, 0.1667, 0.4197], ["Si", 0.8333, 0.5, 0.4197], ["Si", 0.0, 0.8333, 0.4197], ["Si", 0.0, 0.3333, 0.4197], ["C", 1.0, 0.5, 0.4065], ["C", 0.1667, 0.8333, 0.4065], ["C", 0.0, 0.0, 0.4065], ["C", 0.1667, 0.3333, 0.4065], ["C", 0.3333, 0.6667, 0.4065], ["C", 0.3333, 0.1667, 0.4065], ["C", 0.5, 0.5, 0.4065], ["C", 0.6667, 0.8333, 0.4065], ["C", 0.5, 1.0, 0.4065], ["C", 0.6667, 0.3333, 0.4065], ["C", 0.8333, 0.6667, 0.4065], ["C", 0.8333, 0.1667, 0.4065], ["Si", 1.0, 0.5, 0.3665], ["Si", 0.1667, 0.8333, 0.3665], ["Si", 0.0, 0.0, 0.3665], ["Si", 0.1667, 0.3333, 0.3665], ["Si", 0.3333, 0.6667, 0.3665], ["Si", 0.3333, 0.1667, 0.3665], ["Si", 0.5, 0.5, 0.3665], ["Si", 0.6667, 0.8333, 0.3665], ["Si", 0.5, 1.0, 0.3665], ["Si", 0.6667, 0.3333, 0.3665], ["Si", 0.8333, 0.6667, 0.3665], ["Si", 0.8333, 0.1667, 0.3665], ["C", 0.1667, 0.6667, 0.3532], ["C", 0.3333, 0.0, 0.3532], ["C", 0.1667, 0.1667, 0.3532], ["C", 0.3333, 0.5, 0.3532], ["C", 0.5, 0.8333, 0.3532], ["C", 0.5, 0.3333, 0.3532], ["C", 0.6667, 0.6667, 0.3532], ["C", 0.8333, 0.0, 0.3532], ["C", 0.6667, 0.1667, 0.3532], ["C", 0.8333, 0.5, 0.3532], ["C", 0.0, 0.8333, 0.3532], ["C", 0.0, 0.3333, 0.3532], ["H", 0.1667, 0.6667, 0.3305], ["H", 0.3333, 0.0, 0.3305], ["H", 0.1667, 0.1667, 0.3305], ["H", 0.3333, 0.5, 0.3305], ["H", 0.5, 0.8333, 0.3305], ["H", 0.5, 0.3333, 0.3305], ["H", 0.6667, 0.6667, 0.3305], ["H", 0.8333, 0.0, 0.3305], ["H", 0.6667, 0.1667, 0.3305], ["H", 0.8333, 0.5, 0.3305], ["H", 0.0, 0.8333, 0.3305], ["H", 0.0, 0.3333, 0.3305], ["Si", 0.001, 0.5051, 0.9976], ["Si", 0.1666, 0.8351, 0.0009], ["Si", 0.9996, 0.0005, 0.001], ["Si", 0.1704, 0.3338, 0.9988], ["Si", 0.3376, 0.6681, 0.9993], ["Si", 0.3334, 0.1693, 0.999], ["Si", 0.4988, 0.5003, 0.0001], ["Si", 0.6649, 0.8324, 0.0017], ["Si", 0.499, 0.0034, 0.0008], ["Si", 0.6655, 0.3331, 0.0005], ["Si", 0.8337, 0.6689, 0.0013], ["Si", 0.8315, 0.1673, 0.001], ["C", 0.169, 0.6677, 0.0123], ["C", 0.3317, 0.0024, 0.0133], ["C", 0.1668, 0.167, 0.0129], ["C", 0.3328, 0.5003, 0.0134], ["C", 0.5003, 0.836, 0.0134], ["C", 0.4993, 0.3345, 0.0133], ["C", 0.6659, 0.6665, 0.0135], ["C", 0.8324, 0.0002, 0.014], ["C", 0.6673, 0.1683, 0.0141], ["C", 0.8338, 0.5009, 0.0128], ["C", 0.0001, 0.8351, 0.0142], ["C", 0.0019, 0.3367, 0.011], ["Si", 0.1671, 0.6663, 0.0526], ["Si", 0.3327, 0.0006, 0.0531], ["Si", 0.1671, 0.1667, 0.053], ["Si", 0.3328, 0.4997, 0.053], ["Si", 0.4998, 0.8338, 0.0533], ["Si", 0.4994, 0.3334, 0.0531], ["Si", 0.6663, 0.6662, 0.0534], ["Si", 0.8329, 0.9998, 0.0536], ["Si", 0.6667, 0.1668, 0.0535], ["Si", 0.8336, 0.4998, 0.0529], ["Si", 0.0001, 0.8339, 0.0536], ["Si", 0.0008, 0.3347, 0.0523], ["C", 0.1667, 0.5, 0.0664], ["C", 0.3333, 0.8333, 0.0664], ["C", 0.1667, 1.0, 0.0664], ["C", 0.3333, 0.3333, 0.0664], ["C", 0.5, 0.6667, 0.0664], ["C", 0.5, 0.1667, 0.0664], ["C", 0.6667, 0.5, 0.0664], ["C", 0.8333, 0.8333, 0.0664], ["C", 0.6667, 1.0, 0.0664], ["C", 0.8333, 0.3333, 0.0664], ["C", 0.0, 0.6667, 0.0664], ["C", 0.0, 0.1667, 0.0664], ["Si", 0.1667, 0.5, 0.1065], ["Si", 0.3333, 0.8333, 0.1065], ["Si", 0.1667, 1.0, 0.1065], ["Si", 0.3333, 0.3333, 0.1065], ["Si", 0.5, 0.6667, 0.1065], ["Si", 0.5, 0.1667, 0.1065], ["Si", 0.6667, 0.5, 0.1065], ["Si", 0.8333, 0.8333, 0.1065], ["Si", 0.6667, 1.0, 0.1065], ["Si", 0.8333, 0.3333, 0.1065], ["Si", 0.0, 0.6667, 0.1065], ["Si", 0.0, 0.1667, 0.1065], ["C", 0.1667, 0.6667, 0.1198], ["C", 0.3333, 0.0, 0.1198], ["C", 0.1667, 0.1667, 0.1198], ["C", 0.3333, 0.5, 0.1198], ["C", 0.5, 0.8333, 0.1198], ["C", 0.5, 0.3333, 0.1198], ["C", 0.6667, 0.6667, 0.1198], ["C", 0.8333, 0.0, 0.1198], ["C", 0.6667, 0.1667, 0.1198], ["C", 0.8333, 0.5, 0.1198], ["C", 0.0, 0.8333, 0.1198], ["C", 0.0, 0.3333, 0.1198], ["Si", 0.1667, 0.6667, 0.1597], ["Si", 0.3333, 0.0, 0.1597], ["Si", 0.1667, 0.1667, 0.1597], ["Si", 0.3333, 0.5, 0.1597], ["Si", 0.5, 0.8333, 0.1597], ["Si", 0.5, 0.3333, 0.1597], ["Si", 0.6667, 0.6667, 0.1597], ["Si", 0.8333, 0.0, 0.1597], ["Si", 0.6667, 0.1667, 0.1597], ["Si", 0.8333, 0.5, 0.1597], ["Si", 0.0, 0.8333, 0.1597], ["Si", 0.0, 0.3333, 0.1597], ["C", 1.0, 0.5, 0.1729], ["C", 0.1667, 0.8333, 0.1729], ["C", 0.0, 0.0, 0.1729], ["C", 0.1667, 0.3333, 0.1729], ["C", 0.3333, 0.6667, 0.1729], ["C", 0.3333, 0.1667, 0.1729], ["C", 0.5, 0.5, 0.1729], ["C", 0.6667, 0.8333, 0.1729], ["C", 0.5, 1.0, 0.1729], ["C", 0.6667, 0.3333, 0.1729], ["C", 0.8333, 0.6667, 0.1729], ["C", 0.8333, 0.1667, 0.1729], ["Si", 1.0, 0.5, 0.213], ["Si", 0.1667, 0.8333, 0.213], ["Si", 0.0, 0.0, 0.213], ["Si", 0.1667, 0.3333, 0.213], ["Si", 0.3333, 0.6667, 0.213], ["Si", 0.3333, 0.1667, 0.213], ["Si", 0.5, 0.5, 0.213], ["Si", 0.6667, 0.8333, 0.213], ["Si", 0.5, 1.0, 0.213], ["Si", 0.6667, 0.3333, 0.213], ["Si", 0.8333, 0.6667, 0.213], ["Si", 0.8333, 0.1667, 0.213], ["C", 0.1667, 0.6667, 0.2263], ["C", 0.3333, 0.0, 0.2263], ["C", 0.1667, 0.1667, 0.2263], ["C", 0.3333, 0.5, 0.2263], ["C", 0.5, 0.8333, 0.2263], ["C", 0.5, 0.3333, 0.2263], ["C", 0.6667, 0.6667, 0.2263], ["C", 0.8333, 0.0, 0.2263], ["C", 0.6667, 0.1667, 0.2263], ["C", 0.8333, 0.5, 0.2263], ["C", 0.0, 0.8333, 0.2263], ["C", 0.0, 0.3333, 0.2263], ["H", 0.1667, 0.6667, 0.2489], ["H", 0.3333, 0.0, 0.2489], ["H", 0.1667, 0.1667, 0.2489], ["H", 0.3333, 0.5, 0.2489], ["H", 0.5, 0.8333, 0.2489], ["H", 0.5, 0.3333, 0.2489], ["H", 0.6667, 0.6667, 0.2489], ["H", 0.8333, 0.0, 0.2489], ["H", 0.6667, 0.1667, 0.2489], ["H", 0.8333, 0.5, 0.2489], ["H", 0.0, 0.8333, 0.2489], ["H", 0.0, 0.3333, 0.2489], ["Ti", 0.5527, 0.3233, 0.6722], ["O", 0.5181, 0.4809, 0.8701], ["O", 0.529, 0.8225, 0.9161], ["O", 0.5142, 0.5297, 0.6139], ["Ta", 0.0291, 0.9958, 0.6931], ["Ti", 0.3234, 0.7067, 0.8056], ["O", 0.3315, 0.4563, 0.7274], ["O", 0.3426, 0.182, 0.9639], ["O", 0.4755, 0.8814, 0.8131], ["O", 0.1787, 0.325, 0.6109], ["O", 0.8416, 0.5186, 0.9193], ["O", 0.0039, 0.1185, 0.6631], ["O", 0.9876, 0.6038, 0.6629], ["O", 0.8513, 0.9402, 0.7104], ["Ta", 0.9938, 0.158, 0.8901], ["O", 0.6623, 0.6308, 0.8173], ["O", 0.3636, 0.2467, 0.7647], ["O", 0.5342, 0.7706, 0.7194], ["O", 0.5, 0.3154, 0.7089], ["Ti", 0.5164, 0.1722, 0.9441], ["O", 0.3512, 0.495, 0.9195], ["O", 0.1476, 0.8263, 0.9664], ["O", 0.9717, 0.7983, 0.7539], ["O", 0.7103, 0.6454, 0.7138], ["O", 0.4975, 0.3293, 0.9202], ["O", 0.3608, 0.9876, 0.9172], ["O", 0.6857, 0.5153, 0.6584], ["Ta", 0.1953, 0.2189, 0.6413], ["O", 0.9882, 0.3085, 0.9144], ["Ta", 0.4774, 0.5006, 0.8336], ["Ti", 0.8283, 0.9984, 0.9505], ["O", 0.8337, 0.4481, 0.8272], ["O", 0.9469, 0.5661, 0.7176], ["O", 0.3662, 0.6724, 0.9653], ["O", 0.9842, 0.9987, 0.8682], ["O", 0.983, 0.9989, 0.9661], ["Ti", 0.6688, 0.1567, 0.6403], ["O", 0.6355, 0.1482, 0.92], ["O", 0.0974, 0.7996, 0.8627], ["O", 0.6403, 0.0678, 0.8686], ["O", 0.8103, 0.1417, 0.6136], ["O", 0.8484, 0.6804, 0.9666], ["O", 0.3936, 0.6142, 0.8303], ["Ti", 0.8326, 0.993, 0.6393], ["Ta", 0.6589, 0.4817, 0.899], ["O", 0.1799, 0.037, 0.6594], ["O", 0.2406, 0.6179, 0.6768], ["Ta", 0.0745, 0.8414, 0.7876], ["O", 0.3984, 0.3046, 0.6556], ["O", 0.4907, 0.0126, 0.6148], ["O", 0.1864, 0.8452, 0.614], ["O", 0.7046, 0.026, 0.6591], ["O", 0.8183, 0.6427, 0.6143], ["O", 0.531, 0.6616, 0.6648], ["Ti", 0.3324, 0.5748, 0.6518], ["O", 0.272, 0.8597, 0.6705], ["Ti", 0.6634, 0.6524, 0.6383], ["Ti", 0.3446, 0.2955, 0.7291], ["Ti", 0.3592, 0.6404, 0.7349], ["O", 0.2292, 0.6982, 0.7265], ["Ti", 0.2233, 0.838, 0.8967], ["O", 0.4953, 0.5074, 0.9656], ["O", 0.6634, 0.178, 0.8231], ["O", 0.8243, 0.1487, 0.9663], ["O", 0.6697, 0.8303, 0.9661], ["O", 0.1416, 0.0364, 0.7965], ["O", 0.2896, 0.3176, 0.8254], ["O", 0.6511, 0.6365, 0.9189], ["O", 0.6789, 0.3219, 0.6138], ["Ti", 0.9958, 0.6952, 0.9459], ["Ti", 0.5063, 0.0208, 0.8378], ["O", 0.8438, 0.0134, 0.9126], ["Ti", 0.3067, 0.3171, 0.9366], ["Ta", 0.3343, 0.1986, 0.8047], ["Ti", 0.7769, 0.273, 0.854], ["O", 0.3752, 0.0835, 0.8281], ["O", 0.4941, 0.0204, 0.967], ["Ti", 0.8434, 0.6264, 0.7361], ["O", 0.9762, 0.4884, 0.6134], ["O", 0.0386, 0.8326, 0.9137], ["Ta", 0.3113, 0.9835, 0.6413], ["O", 0.2234, 0.8078, 0.7853], ["O", 0.9277, 0.2262, 0.8603], ["O", 0.7559, 0.5143, 0.7669], ["O", 0.5391, 0.3678, 0.8107], ["O", 0.1509, 0.6644, 0.9155], ["O", 0.8091, 0.6437, 0.8714], ["O", 0.6825, 0.3402, 0.8758], ["Ti", 0.0005, 0.6063, 0.8441], ["O", 0.0543, 0.8364, 0.6994], ["O", 0.2274, 0.384, 0.6619], ["Ti", 0.8476, 0.4943, 0.6388], ["Ti", 0.9899, 0.4747, 0.9122], ["O", 0.1774, 0.2119, 0.9082], ["Ti", 0.9522, 0.8218, 0.8794], ["Ti", 0.6771, 0.7768, 0.6981], ["O", 0.001, 0.5287, 0.9628], ["Ti", 0.735, 0.5169, 0.8049], ["O", 0.1884, 0.3258, 0.9644], ["O", 0.7573, 0.3211, 0.6623], ["O", 0.0033, 0.0331, 0.614], ["O", 0.3617, 0.6429, 0.7726], ["O", 0.6523, 0.3166, 0.9663], ["O", 0.3049, 0.1449, 0.6133], ["Ta", 0.4957, 0.6556, 0.9378], ["O", 0.3273, 0.6503, 0.6163], ["O", 0.1702, 0.1404, 0.7152], ["O", 0.9421, 0.7066, 0.813], ["O", 0.6968, 0.8322, 0.6137], ["Ta", 0.1197, 0.6936, 0.6937], ["O", 0.4969, 0.128, 0.66], ["O", 0.1463, 0.6152, 0.8256], ["Ti", 0.5285, 0.98, 0.9008], ["O", 0.975, 0.4825, 0.8737], ["O", 0.8081, 0.8302, 0.6608], ["O", 0.3746, 0.8825, 0.8713]]}, "definitions": "The barrier for holes is the channel's valence edge less the insulator's, and that for electrons is the insulator's conduction edge less the channel's. By our own rule, the glass's valence edge passes over one filled level for every 20 anions, which in oxides usually puts it 0.2 to 0.7 eV under the highest, and with nitrogen can put it further. Its conduction edge passes over up to as many empty levels that are spread over fewer than ten atoms.", "run_times": ["r²SCAN and HSE06 on the channel's crystal (8 atoms): 8 s on 16 vCPUs (Intel Xeon).", "melt, quench and vibrations of the glass with PET-MAD, 6 runs (104 atoms): 1,724 to 2,009 s each on 4 vCPUs (AMD EPYC).", "r²SCAN relaxation of the glass in the DFT code, 6 runs (104 atoms): 278 to 1,046 s each on 16 vCPUs (AMD EPYC, Intel Xeon).", "levels of the glass in the DFT code, once with HSE06 and twice with dielectric-dependent PBE0, 6 runs (104 atoms): 408 to 972 s each on 16 vCPUs (AMD EPYC, Intel Xeon).", "melt and quench of the insulator on the channel with PET-MAD, 10 runs (284 atoms): 1,342 to 14,908 s each on 16 vCPUs (AMD EPYC).", "r²SCAN relaxation of the stack in the DFT code, 10 runs (380 atoms): 251 to 681 s each on 16 vCPUs (AMD EPYC, Intel Xeon)."]}